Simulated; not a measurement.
{"formula": "C14H10O5", "space_group": "C2/c", "property": "relaxed structure and formation energy", "method": {"name": "r²SCAN+rVV10", "program": "dft", "known_error": "On molecular and organic crystals with hydrogen in our tests, none with a Hubbard U, it put 14 formation energies 0.1 eV per atom below their measured enthalpies, and made volumes 5% too small, on average. Its competing phases and elements may have used any of our builds. Put on one zero, their energies agreed within 0.13 meV per atom in nine of ten, but about one magnetic run in fifty ended in another state."}, "notes": ["The hull is built from a list of measured and predicted phases of these elements, in the same method. Most of those were relaxed by a learned potential and then loosely by DFT, which in a few left the potential's cell as it was.", "The formation energy leaves out zero-point energy, which matters with so much hydrogen.", "The cohesive energy is relative to free atoms, and not to free molecules.", "An organic compound can lie far above the hull and still keep, since its bonds change only over high barriers.", "The groups are judged by their atoms' distances, and leave out bonds to metals.", "A label such as C1 counts that element's sites, in the structure's order.", "The formation energy is relative to graphite, H₂ molecules and O₂ molecules.", "Our list of phases has no other structure of this formula, so none was compared.", "In a crystal of molecules, the gap in r²SCAN+rVV10 was typically 35 to 45% narrower than by G₀W₀ in our tests."], "structure": {"cell": {"a": 13.093, "b": 6.597, "c": 13.33, "beta": 104.22}, "sites": [["C", "8f", 0.0536, 0.2417, 0.0695], ["C", "8f", 0.067, 0.4752, 0.704], ["C", "8f", 0.0962, 0.4342, 0.1195], ["C", "8f", 0.1122, 0.2917, 0.7442], ["C", "8f", 0.1724, 0.4687, 0.5789], ["C", "8f", 0.184, 0.1958, 0.6995], ["C", "8f", 0.2159, 0.2853, 0.6176], ["H", "8f", 0.0451, 0.0275, 0.4391], ["H", "8f", 0.091, 0.2255, 0.8106], ["H", "8f", 0.1967, 0.456, 0.0163], ["H", "8f", 0.2164, 0.0512, 0.73], ["H", "8f", 0.2244, 0.2862, 0.4137], ["O", "4e", 0, 0.4232, 0.25], ["O", "8f", 0.0212, 0.1545, 0.3968], ["O", "8f", 0.0882, 0.8296, 0.4984]], "relaxed_in": "r²SCAN+rVV10", "before_relaxation": {"source": "a measured one from the Crystallography Open Database", "space_group": "C2/c", "cell": {"a": 13.589, "b": 6.699, "c": 13.565, "beta": 99.66}, "sites": [["C", "8f", 0.054, 0.2347, 0.0694], ["C", "8f", 0.068, 0.4986, 0.7048], ["C", "8f", 0.0972, 0.4181, 0.1198], ["C", "8f", 0.1129, 0.3255, 0.7467], ["C", "8f", 0.1728, 0.4863, 0.5797], ["C", "8f", 0.1852, 0.2327, 0.7037], ["C", "8f", 0.2161, 0.3142, 0.6211], ["H", "8f", 0.0388, 0.0573, 0.4369], ["H", "8f", 0.0892, 0.2668, 0.8089], ["H", "8f", 0.1948, 0.4417, 0.0249], ["H", "8f", 0.2163, 0.0984, 0.7333], ["H", "8f", 0.2335, 0.2473, 0.4065], ["O", "4e", 0, 0.3989, 0.25], ["O", "8f", 0.0221, 0.1571, 0.4032], ["O", "8f", 0.0932, 0.8377, 0.5007]]}}, "values": {"formation_energy_eV_per_atom": -0.332, "energy_above_hull_meV_per_atom": 220, "cohesive_energy_eV_per_atom": 5.35, "band_gap_eV": 3.13, "gap_is_direct": false, "least_direct_gap_eV": 3.19, "density_g_per_cm3": 1.54, "volume_Å3_per_atom": 9.62, "magnetic_order": "none", "covalent_groups_of_non_metals_per_formula_unit": {"C14H10O5": 1}, "dimensions_of_bonding": 0, "is_polar": false, "nearest_neighbours_Å": {"H–O": 1.02, "C–H": 1.08, "C–O": 1.24, "C–C": 1.38}, "neighbours": {"C1": "2 O at 1.24 and 1.31 Å (123° apart) and 1 C at 1.48 Å", "C2": "1 O at 1.36 Å and 2 C at 1.39 and 1.41 Å", "C3": "3 C (1 at 1.40, 1 at 1.41 and 1 at 1.48 Å)", "C4, C5, C6 and C7": "1 H at 1.08 Å and 2 C at 1.38 to 1.40 Å (C–C–C 119 to 122°)", "H1": "1 O at 1.02 Å, facing 1 O at 1.56 Å (O–H···O 175°)", "H2, H3, H4 and H5": "1 C at 1.08 Å", "O1": "2 C at 1.36 Å (121° apart)", "O2": "1 H at 1.02 Å and 1 C at 1.31 Å", "O3": "1 C at 1.24 Å"}, "lowest_mixture_of_other_formulas": [{"formula": "H2O", "space_group": "R-3", "share_of_atoms": 0.517, "formation_energy_eV_per_atom": -1.067, "structure_is_from": "the Materials Project"}, {"formula": "C", "share_of_atoms": 0.483}], "energy_above_that_mixture_meV_per_atom": 220}, "measured": ["Measured at 298 K: a = 13.589 Å, b = 6.699 Å, c = 13.565 Å and β = 99.66° (Field and Venkataraman, Chemical Communications, 2002; COD 7111191). The relaxed volume is 8.3% smaller. In the measured cell, the relaxed fractional coordinates put every atom but H within 0.26 Å of its measured place, and every H within 0.32 Å. A measured place of H is often rough, above all where it was found with X-rays, which hardly see H and put it too near the atom that it is bonded to."], "notes_on_the_results": {"notes": ["DFT reaches this structure both by itself and after a learned potential has taken the relaxation's first steps. No distortion of lower symmetry was looked for, except any that an order of spins or orbitals brings, so the crystal may be unstable against one.", "Its volume ends 8% smaller than in the measured structure from which it began. The calculation leaves out thermal and zero-point expansion.", "The strongest bonds, judged by their lengths, form separate C₁₄H₁₀O₅ groups, and the shortest contact between those is H–O at 1.56 Å. Between atoms other than H it is O–O at 2.57 Å.", "No moments survive from a start with parallel spins.", "The band gap is indirect, from the zone-boundary point k = (1, 0, 0) to the zone-boundary point k = (0.5, 0.5, 0). The least direct gap lies at the zone-boundary point k = (0.5, 0.5, 0). Here k is in the reciprocal axes of the conventional cell."]}, "run_times": {"relaxation_and_ground_state": ["The learned potential PET-MAD, first guess at the structure, which DFT may not use (58 atoms): 45 s on 4 vCPUs (AMD EPYC).", "r²SCAN+rVV10 single point, 2 runs (58 atoms, 16 k-points, spin-polarised): 13 to 20 s each on 16 vCPUs (Intel Xeon).", "r²SCAN+rVV10 relaxation, 5 runs (58 atoms): from 13 s (24 k-points, 2 steps) to 38 s (16 k-points, 16 steps) on 16 vCPUs (Intel Xeon), summing to 2.1 min.", "r²SCAN+rVV10 single point with band energies, 3 runs (58 atoms, 24 k-points): from 13 s (bands at 15 k-points) to 22 s (bands at 37 k-points) on 16 vCPUs (Intel Xeon), summing to 57 s.", "Together these used 61 vCPU-minutes."]}}